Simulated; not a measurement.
{"material": "amorphous Ca₀.₆Ga₀.₄O₁.₂ on monolayer MoS₂", "family": "amorphous insulators on monolayer channels", "design": {"channel": "MoS2", "host": "Ca", "guest": "Ga", "share": 0.4, "nitrogen": 0}, "what": "one periodic stack of amorphous Ca₀.₆Ga₀.₄O₁.₂ and monolayer MoS₂, with two interfaces", "formula": "Ca36Ga24Mo12H8O76S24", "method": "A stack is periodic, with one perfect trigonal prismatic sheet of 12 formula units between the two faces of a film of the insulator. The film was melted and quenched alone by the learned potential PET-MAD, with every mass set to 25 u, and four hydrogens on each face, which extra anions balance (two H₂O in an oxide). Restraints kept it within 21 Å, the anions apart, and each hydrogen on an anion near its face. That potential, with D3's dispersion, laid the sheet on the film and set the stack's height. Then r²SCAN+rVV10 relaxed its atoms for up to about eight steps at Γ, and r²SCAN at one other k-point lined up the sheet and the film's middle by the potentials at their atoms. The insulator's edges are medians over 6 cells of the glass alone, which PET-MAD quenched and r²SCAN relaxed. They are from PBE0 with 1/ε∞ of exact exchange, in one snapshot of PET-MAD's zero-point and 300 K vibrations. The sheet is cut from the 2H crystal, as r²SCAN+rVV10 relaxes that. Its edges are the free sheet's in HSE06, each moved as spin–orbit coupling moves r²SCAN's. The code is our DFT code, but for the crystal, the spin–orbit shifts and the glass's ε∞, which are VASP's.", "check_against_measurements": {"summary": "This method failed its check, against 20 barriers for holes by photoemission on MoS₂ and WS₂ of one or more layers. A change of insulator was 1.31 eV off (root mean square), where 0.5 was allowed and predicting no change gives 1.28. The values were 1.0 eV off, and the worst, one each of TiO₂ and ZnO, 2.5 eV. Three changes of channel on silica were 0.95 eV off, against 0.57. Six conduction edges by internal photoemission were from 0.4 eV too low to 1.4 eV too high. These figures are from before hydrogen was tethered to the anions in the melt. The channel's gap, which the barrier for electrons subtracts, is unchecked, as are the density, the permittivity and the bonds.", "properties": {}}, "caveats": ["The barriers rest on the dipoles of the film's faces, which the potential and the assumed amount of hydrogen set, and the standard errors leave that out. The potential feels no long-range field, and nothing keeps a film unpolarised. So a stack's barriers are for the film's middle, between faces whose own can differ by 2 eV. An insulator that is grown on a sheet may meet it quite differently, and its screening of the sheet's gap isn't included.", "A stack has a gap if r²SCAN gives it over 0.3 eV at its one k-point. The others are averaged in, and the mean is unsound if they are the majority.", "By our own rule, a cell is partly crystallised if its cations' strongest Bragg peak is over half a perfect crystal's. Glassy ones have 0.15 to 0.4 of it, and some lie between.", "The hybrid's gaps of these glasses can miss those of real films by about 2 eV either way. Silica's is 9.9 eV against a measured 8.9 (Afanas'ev and Stesmans, 2000).", "The quick quench leaves defects in some films, such as molecules of water, or silicon with under four anions."], "this_stack": {"electron_barrier_ev": 3.39, "hole_barrier_ev": -0.058, "r2scan_gap_at_one_k_point_ev": 0.468}, "mean_of_all_stacks": {"electron_barrier_ev": 2.631, "hole_barrier_ev": 0.701, "percent_with_a_gap": 100.0}, "partly_crystallised": false, "strongest_bragg_peak_of_the_cations": 0.337, "closest_pair_across_without_hydrogen": {"atoms": "S–O", "angstrom": 2.9}, "hydrogens_on_no_anion": 0, "oxygens_with_two_or_more_hydrogens": 0, "quench_ps": 15.0, "structure_from_learned_potential": {"lattice_angstrom": [[11.0, 0.0, 0.0], [-5.5, 9.526, 0.0], [0.0, 0.0, 26.265]], "sites_fractional": [["Mo", 0.1799, 0.682, 0.0484], ["S", 0.8439, 0.3459, 0.9899], ["S", 0.8465, 0.3479, 0.1085], ["Mo", 0.3465, 0.0142, 0.0498], ["S", 0.0122, 0.6809, 0.9901], ["S", 0.0131, 0.6793, 0.1084], ["Mo", 0.1798, 0.1802, 0.0502], ["S", 0.8461, 0.8511, 0.9929], ["S", 0.8482, 0.8487, 0.1094], ["Mo", 0.3478, 0.5137, 0.0487], ["S", 0.0101, 0.1775, 0.9915], ["S", 0.0137, 0.1835, 0.1094], ["Mo", 0.5129, 0.8483, 0.0497], ["S", 0.1801, 0.5137, 0.9892], ["S", 0.1796, 0.5146, 0.1061], ["Mo", 0.5127, 0.346, 0.0497], ["S", 0.1797, 0.0142, 0.9906], ["S", 0.1807, 0.0141, 0.1094], ["Mo", 0.681, 0.6806, 0.0501], ["S", 0.3474, 0.346, 0.9905], ["S", 0.3471, 0.3485, 0.1088], ["Mo", 0.8452, 0.0152, 0.0515], ["S", 0.5156, 0.682, 0.9903], ["S", 0.5148, 0.682, 0.1078], ["Mo", 0.6789, 0.1811, 0.0502], ["S", 0.3478, 0.8495, 0.9899], ["S", 0.3447, 0.8463, 0.1087], ["Mo", 0.8463, 0.5128, 0.0491], ["S", 0.5129, 0.1806, 0.9906], ["S", 0.512, 0.1804, 0.1092], ["Mo", 0.0142, 0.8478, 0.0501], ["S", 0.679, 0.5135, 0.9904], ["S", 0.6801, 0.5116, 0.1086], ["Mo", 0.0106, 0.3463, 0.0487], ["S", 0.6801, 0.015, 0.9918], ["S", 0.6775, 0.0142, 0.1101], ["O", 0.2712, 0.6396, 0.4006], ["O", 0.7912, 0.3741, 0.6537], ["Ca", 0.6446, 0.6249, 0.8661], ["Ca", 0.5714, 0.63, 0.5994], ["O", 0.3515, 0.1549, 0.6266], ["Ca", 0.1481, 0.4353, 0.3622], ["O", 0.7419, 0.7561, 0.45], ["Ga", 0.1253, 0.7869, 0.6893], ["Ga", 0.127, 0.7391, 0.5457], ["O", 0.1626, 0.6545, 0.5991], ["Ga", 0.5712, 0.1008, 0.2678], ["Ca", 0.3082, 0.7788, 0.7685], ["Ca", 0.2516, 0.5145, 0.8649], ["O", 0.4813, 0.5361, 0.3959], ["Ca", 0.306, 0.2443, 0.2986], ["Ga", 0.5985, 0.8522, 0.8295], ["O", 0.4768, 0.6898, 0.8628], ["O", 0.4296, 0.467, 0.6832], ["O", 0.1426, 0.9945, 0.8385], ["O", 0.061, 0.8512, 0.6343], ["O", 0.8923, 0.5721, 0.2824], ["Ga", 0.0646, 0.6192, 0.2581], ["O", 0.7676, 0.7045, 0.3396], ["O", 0.4673, 0.2598, 0.5023], ["O", 0.7183, 0.6803, 0.2166], ["Ca", 0.9132, 0.8869, 0.515], ["O", 0.7795, 0.3988, 0.5132], ["Ca", 0.7848, 0.4291, 0.3527], ["O", 0.0932, 0.3138, 0.517], ["O", 0.5555, 0.4191, 0.3013], ["O", 0.616, 0.091, 0.3364], ["O", 0.5979, 0.4382, 0.5983], ["Ca", 0.9148, 0.4359, 0.7344], ["Ca", 0.4247, 0.8088, 0.3448], ["Ca", 0.2336, 0.5336, 0.541], ["O", 0.3097, 0.1602, 0.7478], ["O", 0.7977, 0.6613, 0.6668], ["O", 0.4063, 0.1167, 0.2733], ["Ca", 0.9185, 0.8048, 0.2684], ["O", 0.3526, 0.972, 0.4406], ["O", 0.2845, 0.403, 0.795], ["O", 0.5881, 0.0705, 0.6312], ["O", 0.267, 0.1636, 0.3848], ["Ca", 0.0261, 0.7415, 0.8352], ["O", 0.035, 0.8893, 0.4158], ["Ga", 0.9157, 0.5582, 0.4829], ["O", 0.0299, 0.4743, 0.2119], ["O", 0.7887, 0.2532, 0.4271], ["O", 0.5429, 0.9421, 0.7835], ["O", 0.7839, 0.831, 0.5852], ["O", 0.3207, 0.8917, 0.6919], ["O", 0.941, 0.697, 0.5314], ["O", 0.2437, 0.9296, 0.5486], ["Ga", 0.0588, 0.2182, 0.5801], ["Ca", 0.3319, 0.2375, 0.8394], ["O", 0.7125, 0.2492, 0.2371], ["Ca", 0.4388, 0.6616, 0.452], ["O", 0.8929, 0.5974, 0.4171], ["Ca", 0.2586, 0.0955, 0.4713], ["Ca", 0.734, 0.161, 0.7953], ["O", 0.4094, 0.6721, 0.739], ["O", 0.8793, 0.7665, 0.8895], ["Ca", 0.1641, 0.7561, 0.4143], ["Ca", 0.5915, 0.8073, 0.2296], ["Ga", 0.7399, 0.9265, 0.434], ["Ca", 0.668, 0.9513, 0.5663], ["O", 0.8039, 0.004, 0.4965], ["O", 0.1694, 0.2749, 0.8821], ["Ga", 0.2831, 0.9229, 0.271], ["O", 0.4443, 0.5366, 0.5213], ["Ga", 0.476, 0.9436, 0.4769], ["Ca", 0.568, 0.4797, 0.4608], ["O", 0.25, 0.8977, 0.3422], ["Ca", 0.5676, 0.2294, 0.5746], ["Ca", 0.2462, 0.2567, 0.6776], ["Ga", 0.9393, 0.1032, 0.7024], ["Ga", 0.1379, 0.9922, 0.3593], ["O", 0.1221, 0.0934, 0.5494], ["O", 0.4521, 0.9063, 0.2579], ["O", 0.1112, 0.6257, 0.714], ["Ca", 0.4489, 0.1267, 0.3716], ["O", 0.7935, 0.1427, 0.7105], ["O", 0.9213, 0.3184, 0.3336], ["Ga", 0.141, 0.0223, 0.7698], ["O", 0.9677, 0.3386, 0.805], ["Ga", 0.3103, 0.5543, 0.269], ["Ga", 0.6614, 0.424, 0.7995], ["O", 0.8396, 0.0271, 0.3793], ["O", 0.5586, 0.3847, 0.8574], ["Ga", 0.775, 0.2031, 0.6459], ["O", 0.6091, 0.1085, 0.5097], ["Ga", 0.8839, 0.853, 0.6435], ["O", 0.6449, 0.2888, 0.7545], ["Ca", 0.8735, 0.232, 0.5013], ["O", 0.1067, 0.6195, 0.4908], ["Ca", 0.5876, 0.8762, 0.7005], ["O", 0.6003, 0.3314, 0.4098], ["Ga", 0.4298, 0.5221, 0.7494], ["Ca", 0.3779, 0.8679, 0.6062], ["Ca", 0.4578, 0.1152, 0.7017], ["O", 0.2062, 0.3718, 0.2857], ["Ca", 0.9197, 0.2522, 0.2529], ["O", 0.4818, 0.7536, 0.6306], ["Ca", 0.2561, 0.5613, 0.6658], ["O", 0.1283, 0.8011, 0.2353], ["O", 0.8104, 0.9059, 0.698], ["O", 0.8469, 0.5637, 0.794], ["O", 0.058, 0.8409, 0.7472], ["Ca", 0.8392, 0.5508, 0.6], ["O", 0.093, 0.0128, 0.296], ["O", 0.2073, 0.6274, 0.2979], ["O", 0.7491, 0.8294, 0.8144], ["O", 0.5982, 0.5411, 0.769], ["O", 0.0319, 0.08, 0.6451], ["Ca", 0.6242, 0.4456, 0.6843], ["Ga", 0.8539, 0.7429, 0.4009], ["Ga", 0.1867, 0.0165, 0.5982], ["Ca", 0.696, 0.4503, 0.2351], ["Ga", 0.7905, 0.1605, 0.3685], ["Ca", 0.9381, 0.9988, 0.8588], ["O", 0.2148, 0.3753, 0.6088], ["O", 0.795, 0.9976, 0.2591], ["O", 0.4897, 0.6647, 0.2985], ["O", 0.0193, 0.102, 0.7697], ["O", 0.3622, 0.6088, 0.2022], ["O", 0.4343, 0.8094, 0.525], ["Ga", 0.5708, 0.5728, 0.3353], ["O", 0.5572, 0.8871, 0.4241], ["Ca", 0.8093, 0.7369, 0.7496], ["O", 0.7283, 0.0255, 0.8683], ["Ga", 0.095, 0.3045, 0.776], ["O", 0.8687, 0.1767, 0.5919], ["O", 0.0833, 0.3176, 0.7066], ["Ga", 0.6407, 0.2605, 0.4658], ["Ca", 0.3689, 0.3353, 0.5614], ["O", 0.2061, 0.6996, 0.8495], ["H", 0.3612, 0.534, 0.1834], ["H", 0.7434, 0.6976, 0.1812], ["H", 0.1109, 0.5046, 0.1904], ["H", 0.81, 0.9882, 0.295], ["H", 0.6966, 0.0368, 0.9013], ["H", 0.9103, 0.7615, 0.9233], ["H", 0.2759, 0.7656, 0.8727], ["H", 0.1474, 0.2489, 0.9172]]}, "structure_after_r2scan": {"lattice_angstrom": [[11.0, 0.0, 0.0], [-5.5, 9.526, 0.0], [0.0, 0.0, 26.265]], "sites_fractional": [["Mo", 0.2023, 0.7111, 0.0501], ["S", 0.8674, 0.3761, 0.991], ["S", 0.8683, 0.378, 0.1105], ["Mo", 0.3685, 0.044, 0.0514], ["S", 0.0358, 0.7122, 0.9912], ["S", 0.0357, 0.7092, 0.1104], ["Mo", 0.2018, 0.2107, 0.0519], ["S", 0.8699, 0.882, 0.9932], ["S", 0.8693, 0.877, 0.1116], ["Mo", 0.3701, 0.5447, 0.0501], ["S", 0.0323, 0.2081, 0.9935], ["S", 0.0357, 0.2134, 0.1118], ["Mo", 0.5348, 0.8773, 0.0511], ["S", 0.2021, 0.5433, 0.9904], ["S", 0.2029, 0.5448, 0.1084], ["Mo", 0.5347, 0.376, 0.0507], ["S", 0.2018, 0.0447, 0.992], ["S", 0.2025, 0.0438, 0.1114], ["Mo", 0.7033, 0.7114, 0.051], ["S", 0.3682, 0.3758, 0.9915], ["S", 0.3698, 0.3787, 0.1105], ["Mo", 0.8677, 0.0446, 0.0532], ["S", 0.5378, 0.7123, 0.991], ["S", 0.5374, 0.7117, 0.1096], ["Mo", 0.7012, 0.2115, 0.0515], ["S", 0.3696, 0.8787, 0.9912], ["S", 0.3672, 0.8759, 0.1107], ["Mo", 0.8693, 0.5435, 0.0502], ["S", 0.5347, 0.2098, 0.9915], ["S", 0.5347, 0.2107, 0.1111], ["Mo", 0.0361, 0.8779, 0.0517], ["S", 0.701, 0.5433, 0.9912], ["S", 0.7026, 0.5418, 0.1096], ["Mo", 0.0343, 0.3777, 0.0507], ["S", 0.7026, 0.0449, 0.993], ["S", 0.6992, 0.0442, 0.1119], ["O", 0.2687, 0.6381, 0.3995], ["O", 0.78, 0.362, 0.6531], ["Ca", 0.6305, 0.6118, 0.8621], ["Ca", 0.5608, 0.619, 0.599], ["O", 0.3438, 0.145, 0.6267], ["Ca", 0.1516, 0.4345, 0.3616], ["O", 0.7361, 0.7478, 0.4493], ["Ga", 0.1144, 0.774, 0.6877], ["Ga", 0.12, 0.7303, 0.5461], ["O", 0.1543, 0.6454, 0.5998], ["Ga", 0.57, 0.1015, 0.2663], ["Ca", 0.2954, 0.7699, 0.7674], ["Ca", 0.2378, 0.5041, 0.86], ["O", 0.4685, 0.5243, 0.3966], ["Ca", 0.2963, 0.2358, 0.2966], ["Ga", 0.5823, 0.8391, 0.8285], ["O", 0.4647, 0.68, 0.8644], ["O", 0.4217, 0.4571, 0.6833], ["O", 0.1278, 0.9834, 0.8387], ["O", 0.0527, 0.842, 0.6337], ["O", 0.8916, 0.5624, 0.28], ["Ga", 0.0661, 0.6155, 0.2562], ["O", 0.7626, 0.6881, 0.3402], ["O", 0.4612, 0.2514, 0.5013], ["O", 0.7174, 0.6796, 0.2176], ["Ca", 0.9079, 0.8792, 0.5149], ["O", 0.7741, 0.3925, 0.5132], ["Ca", 0.7886, 0.4239, 0.3551], ["O", 0.0838, 0.3046, 0.5182], ["O", 0.5424, 0.4115, 0.3003], ["O", 0.6189, 0.1011, 0.3347], ["O", 0.5877, 0.4274, 0.5974], ["Ca", 0.9064, 0.424, 0.7333], ["Ca", 0.4222, 0.809, 0.3461], ["Ca", 0.2246, 0.5227, 0.5419], ["O", 0.2998, 0.1471, 0.7482], ["O", 0.7908, 0.6491, 0.6663], ["O", 0.4022, 0.1123, 0.2706], ["Ca", 0.9181, 0.7931, 0.2705], ["O", 0.3524, 0.9699, 0.4389], ["O", 0.2741, 0.3889, 0.7935], ["O", 0.5787, 0.0581, 0.6315], ["O", 0.2623, 0.158, 0.3832], ["Ca", 0.0141, 0.7309, 0.8351], ["O", 0.0316, 0.8838, 0.4152], ["Ga", 0.9125, 0.5502, 0.4828], ["O", 0.0396, 0.4762, 0.2077], ["O", 0.7854, 0.2492, 0.4263], ["O", 0.5298, 0.9338, 0.7839], ["O", 0.7747, 0.8191, 0.5844], ["O", 0.3097, 0.8797, 0.6909], ["O", 0.9351, 0.6889, 0.531], ["O", 0.239, 0.9207, 0.5483], ["Ga", 0.0507, 0.2073, 0.5806], ["Ca", 0.3233, 0.2281, 0.8373], ["O", 0.7087, 0.247, 0.2324], ["Ca", 0.4325, 0.6567, 0.4525], ["O", 0.8965, 0.5939, 0.4169], ["Ca", 0.2517, 0.0868, 0.4702], ["Ca", 0.725, 0.15, 0.7943], ["O", 0.401, 0.6623, 0.7421], ["O", 0.8616, 0.7553, 0.8897], ["Ca", 0.1612, 0.7524, 0.4155], ["Ca", 0.5971, 0.811, 0.2347], ["Ga", 0.7355, 0.9194, 0.4332], ["Ca", 0.6624, 0.9423, 0.5654], ["O", 0.8003, 0.9973, 0.4954], ["O", 0.1777, 0.2786, 0.8851], ["Ga", 0.283, 0.9173, 0.27], ["O", 0.4354, 0.5285, 0.5214], ["Ga", 0.4727, 0.9392, 0.4764], ["Ca", 0.5601, 0.4737, 0.4618], ["O", 0.2464, 0.8929, 0.3409], ["Ca", 0.5571, 0.2174, 0.5744], ["Ca", 0.2385, 0.2458, 0.6772], ["Ga", 0.9287, 0.0906, 0.7009], ["Ga", 0.1344, 0.9858, 0.3584], ["O", 0.1159, 0.0844, 0.549], ["O", 0.4539, 0.9051, 0.2573], ["O", 0.1014, 0.6143, 0.7139], ["Ca", 0.4489, 0.1309, 0.3709], ["O", 0.7843, 0.1317, 0.7107], ["O", 0.9234, 0.3158, 0.3339], ["Ga", 0.1302, 0.0092, 0.7694], ["O", 0.9621, 0.328, 0.806], ["Ga", 0.3158, 0.5549, 0.2692], ["Ga", 0.6528, 0.4107, 0.7998], ["O", 0.8315, 0.017, 0.3772], ["O", 0.5505, 0.3716, 0.858], ["Ga", 0.7651, 0.1915, 0.6458], ["O", 0.6054, 0.1033, 0.5091], ["Ga", 0.8751, 0.841, 0.6426], ["O", 0.6368, 0.2773, 0.7542], ["Ca", 0.8656, 0.2238, 0.5016], ["O", 0.1035, 0.6122, 0.491], ["Ca", 0.5767, 0.8649, 0.7003], ["O", 0.6008, 0.3328, 0.41], ["Ga", 0.4217, 0.5113, 0.749], ["Ca", 0.371, 0.8569, 0.6058], ["Ca", 0.4486, 0.1026, 0.7013], ["O", 0.2055, 0.3714, 0.2832], ["Ca", 0.9196, 0.2571, 0.2528], ["O", 0.4698, 0.7392, 0.6318], ["Ca", 0.2463, 0.5492, 0.6658], ["O", 0.1278, 0.7973, 0.2334], ["O", 0.8, 0.8931, 0.6969], ["O", 0.8375, 0.5522, 0.7945], ["O", 0.0487, 0.8277, 0.7471], ["Ca", 0.8274, 0.5376, 0.5983], ["O", 0.0842, 0.005, 0.2956], ["O", 0.2103, 0.6277, 0.2955], ["O", 0.7334, 0.8171, 0.8122], ["O", 0.5884, 0.5286, 0.7705], ["O", 0.0236, 0.0704, 0.6445], ["Ca", 0.6152, 0.4339, 0.6831], ["Ga", 0.8509, 0.735, 0.4014], ["Ga", 0.1801, 0.0066, 0.5974], ["Ca", 0.6878, 0.4454, 0.2375], ["Ga", 0.7899, 0.1563, 0.3681], ["Ca", 0.9213, 0.9844, 0.8552], ["O", 0.2085, 0.3646, 0.6091], ["O", 0.7999, 0.0089, 0.256], ["O", 0.4907, 0.6641, 0.3009], ["O", 0.0082, 0.0893, 0.7688], ["O", 0.3731, 0.6084, 0.2021], ["O", 0.4315, 0.8043, 0.5244], ["Ga", 0.5636, 0.5632, 0.3373], ["O", 0.5535, 0.8819, 0.4236], ["Ca", 0.7995, 0.724, 0.7482], ["O", 0.7167, 0.0121, 0.868], ["Ga", 0.085, 0.2916, 0.7743], ["O", 0.8599, 0.1645, 0.5924], ["O", 0.0729, 0.307, 0.7055], ["Ga", 0.636, 0.2558, 0.4658], ["Ca", 0.3596, 0.3249, 0.5603], ["O", 0.1953, 0.6918, 0.8496], ["H", 0.3897, 0.5379, 0.1871], ["H", 0.7504, 0.7055, 0.1831], ["H", 0.1322, 0.503, 0.1951], ["H", 0.8288, 0.0002, 0.2902], ["H", 0.6852, 0.031, 0.8997], ["H", 0.8947, 0.7478, 0.9228], ["H", 0.27, 0.7567, 0.8716], ["H", 0.1495, 0.2439, 0.9191]]}, "definitions": "The barrier for holes is the channel's valence edge less the insulator's, and that for electrons is the insulator's conduction edge less the channel's. By our own rule, the glass's valence edge passes over one filled level for every 20 anions, which in oxides usually puts it 0.2 to 0.7 eV under the highest, and with nitrogen can put it further. Its conduction edge passes over up to as many empty levels that are spread over fewer than ten atoms.", "run_times": ["r²SCAN and HSE06 on the channel in our DFT code, 2 runs (3 to 12 atoms): 8 to 30 s each on 16 vCPUs (AMD EPYC, Intel Xeon).", "melt, quench and vibrations of the glass with PET-MAD, 6 runs (121 atoms): 2,902 to 3,726 s each on 4 vCPUs (AMD EPYC).", "r²SCAN relaxation of the glass in our DFT code, 6 runs (121 atoms): 150 to 550 s each on 16 vCPUs (AMD EPYC, Intel Xeon).", "levels of the glass in our DFT code, once with HSE06 and twice with dielectric-dependent PBE0, 6 runs (121 atoms): 398 to 678 s each on 16 vCPUs (AMD EPYC, Intel Xeon).", "melt and quench of the film with PET-MAD, 16 runs (144 atoms): 1,840 to 4,546 s each on 4 vCPUs (AMD EPYC).", "relaxation of the sheet on the film with PET-MAD and D3, 16 runs (180 atoms): 439 to 1,030 s each on 4 vCPUs (AMD EPYC).", "r²SCAN+rVV10 relaxation of the stack in our DFT code, 16 runs (180 atoms): 79 to 200 s each on 16 vCPUs (AMD EPYC, Intel Xeon)."]}